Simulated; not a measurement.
{"formula": "ZnIn2SnP4", "space_group": "I-42m", "property": "point defect", "of": {"defect": "Zn on In's site"}, "method": {"name": "HSE06 supercell at one k-point, with the atoms held where r²SCAN left them after a search in PBEsol, and corrected for its size", "program": "VASP 6.6.1, with our DFT code for the band gap and the permittivities, and pydefect 0.10.1 for the correction", "known_error": "This sort of defect wasn't checked systematically, but donors' levels deeper than 0.1 eV were 0.3 eV from measured ones on average, and anion vacancies' 0.5 eV."}, "notes": ["Charges from +1 to −1 were calculated, in a supercell of 48 atoms whose images lie 10.8 Å apart. There, at one mean-value k-point, away from Γ, VASP relaxed ten defect structures with PBEsol, and then, with r²SCAN, the best at each charge that the defect held. A relaxation stops, often at its first step in the second functional, once it is predicted to gain under 4 meV more in the first or 8 meV in the second, and that gain is counted. One that runs out of steps may have up to 50 meV left. The size correction (after Kumagai and Oba) uses a static permittivity of 12.8.", "Only the nearest neighbours are listed, so longer bonds may be left out.", "A shallow level's depth isn't the hybrid's own, since the model takes its mass and permittivity from the study in r²SCAN."], "structure": {"cell": {"a": 5.775, "c": 11.587}, "sites": [["Zn", "2a", 0, 0, 0], ["In", "4d", 0, 0.5, 0.25], ["Sn", "2b", 0, 0, 0.5], ["P", "8i", 0.2401, 0.2401, 0.1189]], "relaxed_in": "r²SCAN", "starting_structure": "a calculated one, made by putting other elements into a structure from the Materials Project or the Crystallography Open Database and relaxing it with the learned potential PET-OMat"}, "values": {"host_band_gap_eV": 1.46, "stable_charges": [0, -1], "transition_levels": [{"charges": "0/-1", "above_valence_band_eV": 0.03, "below_conduction_band_eV": 1.42, "kind": "shallow acceptor"}]}, "ground_state": {"method": "r²SCAN", "program": "our DFT code", "energy_above_hull_meV_per_atom": 8, "magnetic_order": "none"}, "notes_on_the_results": {"notes": ["VASP then ran HSE06 on two of the defect's structures and on the perfect cell, with the atoms held. Those are the states that were stable in r²SCAN or might become so, and the hybrid hasn't tested any other charge. The valence-band top is the perfect cell's highest level, moved by r²SCAN's step from its k-point to the true top, and the gap of 1.5 eV is HSE06's by our DFT code. These values leave out spin–orbit coupling, which narrows the ground state's gap by 0.03 eV.", "As the Fermi level rises through the gap, the defect's charge goes from 0 to −1. (0/−1) is shallow: no deeper state of its hole was found, and a hydrogen-like model with a calculated band mass of 0.41 free-electron masses binds it by roughly 0.034 eV. No positive state was found to be stable in the gap.", "Counting from the valence-band top, the study from r²SCAN's energies, in the same gap, has (0/−1) shallow, about 0.034 eV from the valence-band top by a hydrogen-like model.", "At a charge of −1, it has 4 P at 2.39 Å, where In had 4 P at 2.55 Å.", "The remaining notes are on the crystal's structure and ground state.", "At its size, the gap in r²SCAN is typically 20 to 40% too narrow, by our tests, and can be under half the real one."]}, "run_times": {"this_property": ["Our DFT code, r²SCAN single point (8 atoms, 75 k-points): 7 s on 4 vCPUs (AMD EPYC).", "Our DFT code, HSE06 single point with band energies (8 atoms, 75 k-points, bands at 3 k-points): 55 s on 16 vCPUs (AMD EPYC).", "Our DFT code, r²SCAN single point with band energies (8 atoms, 5×5×5 k-mesh, bands at 4 k-points): 8 s on 4 vCPUs (AMD EPYC).", "Our DFT code, r²SCAN DFPT Γ-point phonons, permittivity and Born charges with their ground state (8 atoms, 147 k-points, 8×8×8 k-mesh for the density and further k-points of its own for the field's response): 92 s on 16 vCPUs (AMD EPYC).", "pydefect, finite-size charge corrections, 10 runs: 2 to 3 s each on 4 vCPUs (AMD EPYC), summing to 28 s.", "Its runs, timed or not, include those on the perfect crystal, and the semilocal search for the defect's structures."]}}